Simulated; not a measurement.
{"step": "Ta(NH2)Cp2* → TaCp2(NH)* + H*", "abbreviations": {"Cp": "cyclopentadienyl, C5H5"}, "face": "ε-TaN(10-11)", "about": "Part of a network of reactions for the thermal atomic layer deposition of TaN on itself. The slab was cut from the crystal at rev-vdW-DF2's lattice (a = 5.210, c = 2.913 Å), and is 9.2 Å thick, with its lowest 58% of atoms held and N outermost. In rev-vdW-DF2 it had the lowest surface energy of 12 endings with the film's own formula, of 4 low-index faces that aren't polar, each in its smallest cell. In rev-vdW-DF2's tests of this slab with Cl, CO and an adatom, a finer k-mesh than the energies' moved an energy of adsorption by up to 0.02 eV (0.7%), a wider cell (where the site was the same) by 0.006 eV (0.3%), and more held layers by 0.03 eV (1.1%), where the percentages are of those energies' mean size. Vibrations are taken on a rigid slab, so by the reduced mass the stretch of a bond to one of its N, other than H's, can be a quarter or more too low. The film is taken to be this form of the crystal, though it may grow in another, or be amorphous.", "method": "Plane-wave PAW DFT in our DFT code. rev-vdW-DF2 made the structures and vibrations, from starts that learned potentials proposed, and r²SCAN+rVV10, optB88-vdW and RPBE are single points on those structures. optB88-vdW is close kin to rev-vdW-DF2, so their agreement shows little, and RPBE has no dispersion, so it binds large fragments too weakly. A star marks what is adsorbed. Each fragment is alone in its cell on a clean face, where a film that grows is crowded and rough. Energies are electronic, with no zero-point energy unless they say so. The slab is Ta84N84, with its lowest 98 atoms held, in a cell of 1.96 nm² by 27.5 Å, with a dipole correction. Its k-mesh is 2×2 shifted for structures and 2×2 shifted for energies, which are extrapolated from a Gaussian smearing of 0.2 eV. Each energy had a search for lower electronic states. rev-vdW-DF2's also tested for a magnet, and the other methods have spin only where it found one. Wavenumbers are with the slab held still, so by the reduced mass the stretch of a bond to one of its atoms is too low, by up to about half where that atom is much the lighter. Reactants and products are each at their lowest found, and apart, from runs that aren't among those timed here. Atoms count as bonded within 1.22 times the sum of their covalent radii plus 0.1 Å, and hollows of different stacking aren't told apart.", "search": "The learned potential PET-MAD began 18 scans and 40 guesses with the bonds half made, and refined the lowest, which it also tried at 24 other places. Another learned potential climbed from 32 copies of the lowest tops. DFT tried 3 of the lowest paths, and a lower one may exist. Moves between sites and conformers are taken to be faster than the step. One calculator jumped between all these structures, which is the likely cause of any warning on its trajectory's energy.", "known_errors": ["Against 15 barriers of small molecules on Ru, Rh, Ir and NiAl, derived from measurements (three are those of functionals that match molecular beams, one of them RPBE), the mean absolute error was 0.41 eV (46% of the mean size) in rev-vdW-DF2, 0.50 (55%) in r²SCAN+rVV10, 0.35 (39%) in optB88-vdW and 0.16 (18%) in RPBE. On average rev-vdW-DF2 put the 7 from the gas 0.56 eV (77%) too low, the 5 splittings on the surface 0.29 eV (31%) too low and the 3 recombinations 0.28 eV (22%) too high. In rev-vdW-DF2, 29 differences between them of over 0.2 eV (0.87 on average) were 58% off, and 86% had the right sign. So rev-vdW-DF2 missed our pass mark (0.2 eV and 25%, with differences under 50% off and 85% right in sign). RPBE met it. Trends between faces are barely tested. No measured case had a halogen, a precursor or a large ligand, or was on Mo or a silicide.", "In all 26 whole reactions that were checked against tabulated enthalpies (of metal halides, carbonyls and RuO₄), all four methods put the way from the gaseous precursor to the film too far uphill, by a mean 1.6 to 1.9 eV a molecule (47% to 57% of the mean size). Their spread doesn't show this error, and how it's shared among the steps is unknown.", "A random 162 steps were searched again on PET-MAD alone, about three times as hard and from another seed. In rev-vdW-DF2 its top was over 0.1 eV lower (about 14% of a typical barrier) in 24, and that much higher in 11. Only 10 of the lower ones were converged saddles that lead to the products, and those were at most 0.5 eV lower.", "As a test of the program alone, VASP made r²SCAN+rVV10 single points on the same structures for 1099 steps of smaller fragments without spin. Its barriers differed from our DFT code's by a mean 0.004 eV (0.6% of their mean size), and by at most 0.03."], "outcome": "The top is a saddle that was converged on DFT's forces, with a negative curvature along its mode. DFT relaxations from its two sides gave the structures before and after it. Those could stop at 0.05 eV/Å, so either may be a shelf and no true minimum.", "top_above_the_reactants_eV": {"rev-vdW-DF2": 1.17, "r²SCAN+rVV10": 1.26, "optB88-vdW": 1.2, "RPBE": 1.23, "range": "0.09 eV, 7% of their mean size (0.09 eV without RPBE)"}, "reaction_energy_eV": {"rev-vdW-DF2": -1.53, "r²SCAN+rVV10": -1.6, "optB88-vdW": -1.33, "RPBE": -1.0, "range": "0.60 eV, 44% of their mean size (0.27 eV without RPBE)", "signs": "agree"}, "rates": {"about": "By transition-state theory, at kT/h over the highest in free energy of the top and the two sides, with no tunnelling, diffusion or count of equivalent paths. Where two fragments meet, a constant is per site, and is to be multiplied by both coverages. The adsorbate's atoms vibrate harmonically on a rigid slab, with imaginary modes and those under 50 cm⁻¹ raised to that, which understates the entropy of what is loosely bound.", "°C": [200, 300, 400], "forward": {"rev-vdW-DF2_zero_point_change_to_the_top_eV": -0.19, "rev-vdW-DF2_prefactor_over_the_top_at_300_°C_per_s": "2.9e+13", "log10_rate_constant_per_s": {"rev-vdW-DF2": [2.9, 4.8, 6.2], "r²SCAN+rVV10": [2.0, 4.1, 5.5], "optB88-vdW": [2.6, 4.6, 6.0], "RPBE": [2.3, 4.4, 5.8], "range": [0.9, 0.7, 0.7], "range_without_RPBE": [0.9, 0.7, 0.7]}}, "backward": {"rev-vdW-DF2_zero_point_change_to_the_top_eV": -0.15, "rev-vdW-DF2_prefactor_over_the_top_at_300_°C_per_s": "2.8e+14", "log10_rate_constant_per_s": {"rev-vdW-DF2": [-12.9, -8.0, -4.5], "r²SCAN+rVV10": [-14.6, -9.4, -5.8], "optB88-vdW": [-11.1, -6.5, -3.2], "RPBE": [-7.8, -3.8, -1.0], "range": [6.8, 5.6, 4.8], "range_without_RPBE": [3.5, 2.9, 2.6]}}}, "in_rev-vdW-DF2": {"apart": {"Ta(NH2)Cp2*": "Ta to 1 N and 3 Ta; C to 1 Ta (×2); H to 1 Ta (×2); C to 2 Ta; N to 1 Ta", "TaCp2(NH)*": "Ta to 2 N and 4 Ta; C to 2 Ta (×2); C to 1 N and 2 Ta; C to 1 Ta (×2); N to 2 Ta", "H*": "H to 2 Ta"}, "along_the_path": {"before": {"eV_against_the_top_on_the_structures_mesh": -1.17, "parting_N22–H24_Å": 1.02, "bonded": "Ta to 1 N and 3 Ta; C to 1 Ta (×2); H to 1 Ta (×2); C to 2 Ta; N to 1 Ta"}, "top": {"eV_against_the_top_on_the_structures_mesh": 0.0, "parting_N22–H24_Å": 1.49, "bonded": "Ta to 1 N and 2 Ta; C to 1 Ta (×2); H to 1 Ta (×3); C to 2 Ta; N to 1 Ta"}, "after": {"eV_against_the_top_on_the_structures_mesh": -1.57, "parting_N22–H24_Å": 2.76, "bonded": "Ta to 1 N and 2 Ta; C to 1 Ta (×3); H to 1 Ta; N to 1 Ta; H to 2 Ta"}}, "at_the_top": {"bonds_to_the_slab_Å": {"Ta1–N(s)": [2.08], "Ta1–Ta(s)": [2.92, 3.06], "C2–Ta(s)": [2.65], "H3–Ta(s)": [2.14], "C14–Ta(s)": [2.44], "C16–Ta(s)": [2.37, 2.69], "H17–Ta(s)": [2.16], "N22–Ta(s)": [2.07], "H24–Ta(s)": [1.93]}, "own_bonds_Å": {"Ta1–C2": 2.44, "Ta1–C4": 2.46, "C2–C4": 1.43, "Ta1–C6": 2.46, "C4–C6": 1.41, "Ta1–C8": 2.45, "C6–C8": 1.42, "Ta1–C10": 2.45, "C2–C10": 1.44, "C8–C10": 1.42, "C12–C14": 1.41, "C14–C16": 1.48, "C16–H17": 1.14, "Ta1–C18": 2.42, "C16–C18": 1.52, "Ta1–C20": 2.49, "C12–C20": 1.41, "C18–C20": 1.45, "Ta1–N22": 2.08}, "bader_charge_e": -0.69, "bader_charges_e": {"Ta1": 1.66, "C2": -0.29, "C4": -0.13, "C6": -0.13, "C8": -0.13, "C10": -0.15, "C12": -0.03, "C14": -0.23, "C16": -0.35, "C18": -0.21, "C20": -0.17, "N22": -1.19}, "work_function_eV": {"clean": 4.27, "with_it": 3.6}, "d_band_centre_of_the_bonded_atoms_when_clean_eV": 0.88, "largest_move_of_a_slab_atom_Å": 0.16, "wavenumbers_cm-1": "1332i 67 70 83 106 128 137 149 175 176 208 224 241 269 292 296 300 444 535 543 559 565 580 584 648 673 730 738 779 784 790 796 807 824 837 853 869 885 888 901 971 979 993 1031 1034 1051 1057 1078 1083 1117 1127 1219 1222 1305 1321 1374 1375 1391 1406 1411 1541 2542 2719 3051 3054 3102 3119 3128 3137 3144 3153 3421", "structure_Å": "Ta1 0.00 0.00 1.55; C2 -2.29 0.73 1.96; H3 -3.24 1.08 1.47; C4 -1.46 1.58 2.76; H5 -1.34 2.65 2.62; C6 -0.83 0.76 3.73; H7 -0.12 1.11 4.48; C8 -1.28 -0.58 3.56; H9 -0.97 -1.43 4.16; C10 -2.19 -0.60 2.48; H11 -2.75 -1.46 2.12; C12 3.31 -0.14 2.43; H13 3.79 -1.06 2.76; C14 3.89 0.79 1.54; H15 4.96 0.94 1.45; C16 2.92 1.89 1.29; H17 3.41 2.89 1.55; C18 1.73 1.57 2.18; H19 1.22 2.40 2.67; C20 2.07 0.35 2.88; H21 1.63 -0.03 3.80; N22 0.59 -1.99 1.56; H23 0.27 -2.77 2.15; H24 1.93 -2.43 1.10; Ta(s) 0.02 0.68 -1.29; Ta(s) 0.89 -2.09 -0.49; N(s) 1.40 -0.14 0.02; Ta(s) -2.64 1.63 -0.51; Ta(s) 3.26 0.16 -0.74; Ta(s) 3.00 3.45 -0.49"}}, "notes": ["Whatever has over nine atoms other than H is in a wider cell than the rest. Each energy is taken against its own cell's clean slab."], "run_times": ["a search for a fragment's poses with the learned potential PET-MAD (192 atoms): 2,081 s on 16 vCPUs (AMD EPYC).", "a search for a step's saddles with the learned potential PET-MAD (192 atoms): 1,100 s on 16 vCPUs (Intel Xeon).", "rev-vdW-DF2 search for a saddle and its ends in our DFT code, with the learned potential PET-MAD choosing the steps, 2 runs (192 atoms): 5,876 to 14,712 s each on 16 vCPUs (AMD EPYC, Intel Xeon).", "rev-vdW-DF2 relaxation of a slab in our DFT code (168 atoms): 202 s on 16 vCPUs (Intel Xeon).", "a run of our DFT code that needed more memory, 2 runs (168 to 192 atoms): 312 to 368 s each on 16 vCPUs (AMD EPYC).", "rev-vdW-DF2 single point on a slab in our DFT code, with a search for lower electronic states, 2 runs (168 to 192 atoms): 586 to 890 s each on 32 vCPUs (AMD EPYC).", "r²SCAN+rVV10 single point on a slab in our DFT code, with a search for lower electronic states, 2 runs (168 to 192 atoms): 706 to 1,000 s each on 16 vCPUs (AMD EPYC, Intel Xeon).", "optB88-vdW single point on a slab in our DFT code, with a search for lower electronic states, 2 runs (168 to 192 atoms): 275 to 496 s each on 16 vCPUs (AMD EPYC, Intel Xeon).", "RPBE single point on a slab in our DFT code, with a search for lower electronic states, 2 runs (168 to 192 atoms): 271 to 431 s each on 16 vCPUs (Intel Xeon).", "rev-vdW-DF2 single point on a slab in our DFT code, with a search for lower electronic states (168 atoms): 192 s on 16 vCPUs (AMD EPYC).", "searches for saddles and their ends with a learned potential, and not DFT (192 atoms): 13 s on one shared H100.", "rev-vdW-DF2 force constants of an adsorbate by finite differences in our DFT code, 4 runs (192 atoms): 2,774 to 4,467 s each on 16 vCPUs (AMD EPYC)."]}